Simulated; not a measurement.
{"material": "amorphous Ga₀.₇Zr₀.₃O₁.₆₅ on 4H-SiC", "family": "amorphous insulators on GaN and silicon carbide", "design": {"channel": "4H-SiC", "host": "Ga", "guest": "Zr", "share": 0.3, "nitrogen": 0}, "what": "one periodic stack of amorphous Ga₀.₇Zr₀.₃O₁.₆₅ and 4H-SiC(0001), with two interfaces", "formula": "Ga28Zr12C120H24O78Si120", "method": "Quenched from the melt with the learned potential PET-MAD, and partly relaxed in r²SCAN with the channel's inner planes held. The barriers use this stack's line-up, HSE06 edges for the channel, and dielectric-dependent PBE0 edges for the vibrating glass. The channel is two mirrored halves, whose backs are capped with hydrogen and face each other across a gap.", "check_against_measurements": {"summary": "Barriers for holes were compared with 18 photoemission values from three groups, mostly of simple oxides on GaN. A change of insulator within one group's values was 0.63 eV off, against 1.03 eV for predicting no change, but among the metal oxides alone it was hardly better than predicting no change. Barriers for electrons failed the same check (1.6 eV off, no better than no change), and oxynitrides, the interface's own dipole and the other properties are unchecked.", "properties": {"barrier for holes": {"bar": "missed, with an error in a change of 0.63 eV, where 0.5 was allowed and predicting no change gives 1.03", "least_change_taken_as_resolved": "0.65 eV"}}, "failed": {"barrier for electrons": "an error in a change of 1.63 eV, against a bar of 0.50 and 1.60 for predicting no change"}}, "known_limit": "Against 12 measured cases on GaN and SiC, ten of this method's conduction edges were within about 0.8 eV, as often high as low. MgO's was about 3 eV too low, and that of an oxide of Al and Ti 1.5 eV too high. So a change in the barrier for electrons between insulators was no better than predicting none.", "caveats": ["By our own rule, a cell is partly crystallised if its cations' strongest Bragg peak is over half a perfect crystal's. Glassy ones have 0.15 to 0.4 of it, and some lie between.", "The hybrid's gaps of these glasses can miss those of real films by about 2 eV either way. Silica's is 9.9 eV against a measured 8.9 (Afanas'ev and Stesmans, 2000), and MgO's barriers on GaN are 2.3 eV for holes and 0.1 for electrons, against a measured 1.2 and 2.8 (Supardan and colleagues, 2019)."], "quench_ps": 13.8, "partly_crystallised": false, "strongest_bragg_peak_of_the_cations": 0.237, "barriers_ev": {"electrons": 0.224, "holes": 1.942}, "r2scan_gap_at_one_k_point_ev": 2.87, "largest_force_left_ev_angstrom": 0.161, "structure_from_learned_potential": {"lattice_angstrom": [[9.228, 5.328, 0.0], [-9.228, 5.328, 0.0], [0.0, 0.0, 44.911]], "sites_fractional": [["Si", 0.0014, 0.5006, 0.6095], ["Si", 0.1673, 0.8365, 0.6083], ["Si", 0.9983, 0.003, 0.6101], ["Si", 0.1694, 0.3385, 0.6115], ["Si", 0.3364, 0.669, 0.6109], ["Si", 0.3318, 0.1691, 0.6095], ["Si", 0.5016, 0.5048, 0.6116], ["Si", 0.6659, 0.8394, 0.6088], ["Si", 0.4954, 0.9993, 0.6099], ["Si", 0.6641, 0.333, 0.6116], ["Si", 0.8361, 0.6704, 0.609], ["Si", 0.8368, 0.1753, 0.6128], ["C", 0.1682, 0.6687, 0.5964], ["C", 0.3324, 0.002, 0.5952], ["C", 0.1652, 0.1706, 0.5965], ["C", 0.335, 0.5025, 0.5967], ["C", 0.4982, 0.8353, 0.5955], ["C", 0.5008, 0.3376, 0.5969], ["C", 0.6686, 0.6705, 0.5966], ["C", 0.8334, 0.0065, 0.5966], ["C", 0.666, 0.1672, 0.5976], ["C", 0.833, 0.5005, 0.5968], ["C", 0.0009, 0.8366, 0.5955], ["C", 0.0024, 0.336, 0.5966], ["Si", 0.1671, 0.6668, 0.5541], ["Si", 0.3333, 0.0003, 0.5537], ["Si", 0.1662, 0.1677, 0.5544], ["Si", 0.3335, 0.5001, 0.5545], ["Si", 0.4994, 0.8336, 0.5539], ["Si", 0.5003, 0.3344, 0.5547], ["Si", 0.6667, 0.6669, 0.5543], ["Si", 0.8334, 0.0019, 0.5545], ["Si", 0.6668, 0.1666, 0.5549], ["Si", 0.8329, 0.4996, 0.5543], ["Si", 0.0001, 0.834, 0.5537], ["Si", 0.0004, 0.3333, 0.5544], ["C", 0.1667, 0.5, 0.5402], ["C", 0.3333, 0.8333, 0.5402], ["C", 0.1667, 1.0, 0.5402], ["C", 0.3333, 0.3333, 0.5402], ["C", 0.5, 0.6667, 0.5402], ["C", 0.5, 0.1667, 0.5402], ["C", 0.6667, 0.5, 0.5402], ["C", 0.8333, 0.8333, 0.5402], ["C", 0.6667, 1.0, 0.5402], ["C", 0.8333, 0.3333, 0.5402], ["C", 0.0, 0.6667, 0.5402], ["C", 0.0, 0.1667, 0.5402], ["Si", 0.1667, 0.5, 0.4981], ["Si", 0.3333, 0.8333, 0.4981], ["Si", 0.1667, 1.0, 0.4981], ["Si", 0.3333, 0.3333, 0.4981], ["Si", 0.5, 0.6667, 0.4981], ["Si", 0.5, 0.1667, 0.4981], ["Si", 0.6667, 0.5, 0.4981], ["Si", 0.8333, 0.8333, 0.4981], ["Si", 0.6667, 1.0, 0.4981], ["Si", 0.8333, 0.3333, 0.4981], ["Si", 0.0, 0.6667, 0.4981], ["Si", 0.0, 0.1667, 0.4981], ["C", 0.1667, 0.6667, 0.484], ["C", 0.3333, 0.0, 0.484], ["C", 0.1667, 0.1667, 0.484], ["C", 0.3333, 0.5, 0.484], ["C", 0.5, 0.8333, 0.484], ["C", 0.5, 0.3333, 0.484], ["C", 0.6667, 0.6667, 0.484], ["C", 0.8333, 0.0, 0.484], ["C", 0.6667, 0.1667, 0.484], ["C", 0.8333, 0.5, 0.484], ["C", 0.0, 0.8333, 0.484], ["C", 0.0, 0.3333, 0.484], ["Si", 0.1667, 0.6667, 0.442], ["Si", 0.3333, 0.0, 0.442], ["Si", 0.1667, 0.1667, 0.442], ["Si", 0.3333, 0.5, 0.442], ["Si", 0.5, 0.8333, 0.442], ["Si", 0.5, 0.3333, 0.442], ["Si", 0.6667, 0.6667, 0.442], ["Si", 0.8333, 0.0, 0.442], ["Si", 0.6667, 0.1667, 0.442], ["Si", 0.8333, 0.5, 0.442], ["Si", 0.0, 0.8333, 0.442], ["Si", 0.0, 0.3333, 0.442], ["C", 1.0, 0.5, 0.4281], ["C", 0.1667, 0.8333, 0.4281], ["C", 0.0, 0.0, 0.4281], ["C", 0.1667, 0.3333, 0.4281], ["C", 0.3333, 0.6667, 0.4281], ["C", 0.3333, 0.1667, 0.4281], ["C", 0.5, 0.5, 0.4281], ["C", 0.6667, 0.8333, 0.4281], ["C", 0.5, 1.0, 0.4281], ["C", 0.6667, 0.3333, 0.4281], ["C", 0.8333, 0.6667, 0.4281], ["C", 0.8333, 0.1667, 0.4281], ["Si", 1.0, 0.5, 0.3859], ["Si", 0.1667, 0.8333, 0.3859], ["Si", 0.0, 0.0, 0.3859], ["Si", 0.1667, 0.3333, 0.3859], ["Si", 0.3333, 0.6667, 0.3859], ["Si", 0.3333, 0.1667, 0.3859], ["Si", 0.5, 0.5, 0.3859], ["Si", 0.6667, 0.8333, 0.3859], ["Si", 0.5, 1.0, 0.3859], ["Si", 0.6667, 0.3333, 0.3859], ["Si", 0.8333, 0.6667, 0.3859], ["Si", 0.8333, 0.1667, 0.3859], ["C", 0.1667, 0.6667, 0.3719], ["C", 0.3333, 0.0, 0.3719], ["C", 0.1667, 0.1667, 0.3719], ["C", 0.3333, 0.5, 0.3719], ["C", 0.5, 0.8333, 0.3719], ["C", 0.5, 0.3333, 0.3719], ["C", 0.6667, 0.6667, 0.3719], ["C", 0.8333, 0.0, 0.3719], ["C", 0.6667, 0.1667, 0.3719], ["C", 0.8333, 0.5, 0.3719], ["C", 0.0, 0.8333, 0.3719], ["C", 0.0, 0.3333, 0.3719], ["H", 0.1667, 0.6667, 0.3481], ["H", 0.3333, 0.0, 0.3481], ["H", 0.1667, 0.1667, 0.3481], ["H", 0.3333, 0.5, 0.3481], ["H", 0.5, 0.8333, 0.3481], ["H", 0.5, 0.3333, 0.3481], ["H", 0.6667, 0.6667, 0.3481], ["H", 0.8333, 0.0, 0.3481], ["H", 0.6667, 0.1667, 0.3481], ["H", 0.8333, 0.5, 0.3481], ["H", 0.0, 0.8333, 0.3481], ["H", 0.0, 0.3333, 0.3481], ["Si", 0.9965, 0.5025, 0.9985], ["Si", 0.1669, 0.8311, 0.9986], ["Si", 0.0001, 0.0, 0.9982], ["Si", 0.1642, 0.3268, 0.002], ["Si", 0.3286, 0.661, 0.0009], ["Si", 0.335, 0.1674, 0.0008], ["Si", 0.4962, 0.4984, 0.0013], ["Si", 0.6669, 0.8316, 0.9989], ["Si", 0.4956, 0.9971, 0.9991], ["Si", 0.6623, 0.3336, 0.9996], ["Si", 0.8285, 0.6632, 0.9985], ["Si", 0.8324, 0.1651, 0.0008], ["C", 0.1645, 0.6652, 0.014], ["C", 0.3319, 0.9982, 0.0137], ["C", 0.1651, 0.1616, 0.0148], ["C", 0.33, 0.4973, 0.015], ["C", 0.4983, 0.8315, 0.0126], ["C", 0.4992, 0.3338, 0.0149], ["C", 0.6653, 0.6658, 0.0138], ["C", 0.833, 0.9978, 0.0136], ["C", 0.6627, 0.1652, 0.0129], ["C", 0.8295, 0.4986, 0.0133], ["C", 0.9979, 0.8309, 0.0119], ["C", 0.9986, 0.3349, 0.0135], ["Si", 0.166, 0.6663, 0.0559], ["Si", 0.3329, 0.9994, 0.0558], ["Si", 0.1661, 0.1651, 0.0563], ["Si", 0.3327, 0.4997, 0.0566], ["Si", 0.4999, 0.8333, 0.0556], ["Si", 0.5001, 0.3335, 0.0564], ["Si", 0.667, 0.6668, 0.0558], ["Si", 0.8336, 0.9993, 0.0557], ["Si", 0.6655, 0.1664, 0.0557], ["Si", 0.8326, 0.4999, 0.0556], ["Si", 0.9996, 0.833, 0.055], ["Si", 0.9998, 0.3342, 0.0558], ["C", 0.1667, 0.5, 0.07], ["C", 0.3333, 0.8333, 0.07], ["C", 0.1667, 1.0, 0.07], ["C", 0.3333, 0.3333, 0.07], ["C", 0.5, 0.6667, 0.07], ["C", 0.5, 0.1667, 0.07], ["C", 0.6667, 0.5, 0.07], ["C", 0.8333, 0.8333, 0.07], ["C", 0.6667, 1.0, 0.07], ["C", 0.8333, 0.3333, 0.07], ["C", 0.0, 0.6667, 0.07], ["C", 0.0, 0.1667, 0.07], ["Si", 0.1667, 0.5, 0.1121], ["Si", 0.3333, 0.8333, 0.1121], ["Si", 0.1667, 1.0, 0.1121], ["Si", 0.3333, 0.3333, 0.1121], ["Si", 0.5, 0.6667, 0.1121], ["Si", 0.5, 0.1667, 0.1121], ["Si", 0.6667, 0.5, 0.1121], ["Si", 0.8333, 0.8333, 0.1121], ["Si", 0.6667, 1.0, 0.1121], ["Si", 0.8333, 0.3333, 0.1121], ["Si", 0.0, 0.6667, 0.1121], ["Si", 0.0, 0.1667, 0.1121], ["C", 0.1667, 0.6667, 0.1262], ["C", 0.3333, 0.0, 0.1262], ["C", 0.1667, 0.1667, 0.1262], ["C", 0.3333, 0.5, 0.1262], ["C", 0.5, 0.8333, 0.1262], ["C", 0.5, 0.3333, 0.1262], ["C", 0.6667, 0.6667, 0.1262], ["C", 0.8333, 0.0, 0.1262], ["C", 0.6667, 0.1667, 0.1262], ["C", 0.8333, 0.5, 0.1262], ["C", 0.0, 0.8333, 0.1262], ["C", 0.0, 0.3333, 0.1262], ["Si", 0.1667, 0.6667, 0.1682], ["Si", 0.3333, 0.0, 0.1682], ["Si", 0.1667, 0.1667, 0.1682], ["Si", 0.3333, 0.5, 0.1682], ["Si", 0.5, 0.8333, 0.1682], ["Si", 0.5, 0.3333, 0.1682], ["Si", 0.6667, 0.6667, 0.1682], ["Si", 0.8333, 0.0, 0.1682], ["Si", 0.6667, 0.1667, 0.1682], ["Si", 0.8333, 0.5, 0.1682], ["Si", 0.0, 0.8333, 0.1682], ["Si", 0.0, 0.3333, 0.1682], ["C", 1.0, 0.5, 0.1821], ["C", 0.1667, 0.8333, 0.1821], ["C", 0.0, 0.0, 0.1821], ["C", 0.1667, 0.3333, 0.1821], ["C", 0.3333, 0.6667, 0.1821], ["C", 0.3333, 0.1667, 0.1821], ["C", 0.5, 0.5, 0.1821], ["C", 0.6667, 0.8333, 0.1821], ["C", 0.5, 1.0, 0.1821], ["C", 0.6667, 0.3333, 0.1821], ["C", 0.8333, 0.6667, 0.1821], ["C", 0.8333, 0.1667, 0.1821], ["Si", 1.0, 0.5, 0.2243], ["Si", 0.1667, 0.8333, 0.2243], ["Si", 0.0, 0.0, 0.2243], ["Si", 0.1667, 0.3333, 0.2243], ["Si", 0.3333, 0.6667, 0.2243], ["Si", 0.3333, 0.1667, 0.2243], ["Si", 0.5, 0.5, 0.2243], ["Si", 0.6667, 0.8333, 0.2243], ["Si", 0.5, 1.0, 0.2243], ["Si", 0.6667, 0.3333, 0.2243], ["Si", 0.8333, 0.6667, 0.2243], ["Si", 0.8333, 0.1667, 0.2243], ["C", 0.1667, 0.6667, 0.2383], ["C", 0.3333, 0.0, 0.2383], ["C", 0.1667, 0.1667, 0.2383], ["C", 0.3333, 0.5, 0.2383], ["C", 0.5, 0.8333, 0.2383], ["C", 0.5, 0.3333, 0.2383], ["C", 0.6667, 0.6667, 0.2383], ["C", 0.8333, 0.0, 0.2383], ["C", 0.6667, 0.1667, 0.2383], ["C", 0.8333, 0.5, 0.2383], ["C", 0.0, 0.8333, 0.2383], ["C", 0.0, 0.3333, 0.2383], ["H", 0.1667, 0.6667, 0.2621], ["H", 0.3333, 0.0, 0.2621], ["H", 0.1667, 0.1667, 0.2621], ["H", 0.3333, 0.5, 0.2621], ["H", 0.5, 0.8333, 0.2621], ["H", 0.5, 0.3333, 0.2621], ["H", 0.6667, 0.6667, 0.2621], ["H", 0.8333, 0.0, 0.2621], ["H", 0.6667, 0.1667, 0.2621], ["H", 0.8333, 0.5, 0.2621], ["H", 0.0, 0.8333, 0.2621], ["H", 0.0, 0.3333, 0.2621], ["O", 0.328, 0.3543, 0.918], ["O", 0.5107, 0.6784, 0.6934], ["O", 0.1698, 0.0293, 0.6952], ["Zr", 0.1611, 0.4431, 0.8112], ["Ga", 0.0867, 0.8396, 0.8908], ["Zr", 0.0854, 0.4878, 0.8881], ["O", 0.3439, 0.8217, 0.7008], ["O", 0.1926, 0.9803, 0.8045], ["Ga", 0.6736, 0.2122, 0.7697], ["O", 0.0068, 0.5068, 0.6465], ["O", 0.3033, 0.5971, 0.9086], ["O", 0.5943, 0.575, 0.9102], ["Ga", 0.8361, 0.0332, 0.7933], ["Ga", 0.9914, 0.8873, 0.8166], ["O", 0.665, 0.2998, 0.8528], ["O", 0.3217, 0.6474, 0.9638], ["O", 0.4696, 0.9824, 0.6466], ["Ga", 0.8368, 0.0458, 0.865], ["O", 0.4199, 0.3609, 0.8563], ["O", 0.3497, 0.1764, 0.9646], ["O", 0.5195, 0.2578, 0.9108], ["O", 0.0505, 0.1228, 0.904], ["O", 0.5064, 0.5226, 0.6481], ["O", 0.065, 0.3762, 0.9233], ["Ga", 0.9334, 0.5666, 0.7932], ["O", 0.0284, 0.652, 0.7022], ["O", 0.9921, 0.5192, 0.9626], ["Ga", 0.5149, 0.4022, 0.9349], ["Ga", 0.7833, 0.0416, 0.7175], ["Ga", 0.0126, 0.0402, 0.6838], ["O", 0.6613, 0.3238, 0.6478], ["O", 0.9825, 0.9885, 0.6456], ["O", 0.0013, 0.1927, 0.7015], ["Zr", 0.3124, 0.7951, 0.9321], ["O", 0.1697, 0.3108, 0.9661], ["O", 0.8311, 0.1604, 0.9651], ["Ga", 0.346, 0.5018, 0.6744], ["Ga", 0.2994, 0.0031, 0.667], ["Ga", 0.3251, 0.1144, 0.7791], ["O", 0.1467, 0.4662, 0.7581], ["O", 0.6463, 0.3329, 0.9624], ["O", 0.0089, 0.0121, 0.9613], ["Ga", 0.4958, 0.8544, 0.8636], ["Zr", 0.8417, 0.5098, 0.7278], ["Ga", 0.7659, 0.294, 0.8844], ["O", 0.7807, 0.9428, 0.902], ["O", 0.3873, 0.8325, 0.8262], ["O", 0.6585, 0.0236, 0.8538], ["O", 0.8177, 0.6546, 0.9612], ["O", 0.7116, 0.1629, 0.9149], ["O", 0.733, 0.5797, 0.6986], ["O", 0.8642, 0.3559, 0.7014], ["O", 0.0636, 0.2403, 0.7941], ["Zr", 0.6577, 0.2147, 0.6842], ["Zr", 0.1909, 0.1263, 0.9323], ["O", 0.4198, 0.068, 0.8513], ["O", 0.2331, 0.9925, 0.9096], ["Ga", 0.2697, 0.9134, 0.833], ["O", 0.5107, 0.1709, 0.7937], ["O", 0.326, 0.028, 0.7444], ["O", 0.5273, 0.7048, 0.8608], ["O", 0.8487, 0.6776, 0.6462], ["Zr", 0.0969, 0.2651, 0.7496], ["Zr", 0.7447, 0.7672, 0.9268], ["O", 0.1746, 0.3556, 0.6486], ["Ga", 0.4778, 0.2426, 0.8695], ["Zr", 0.1909, 0.6406, 0.7295], ["Zr", 0.701, 0.721, 0.6755], ["Ga", 0.0056, 0.6653, 0.6634], ["O", 0.6293, 0.0811, 0.7393], ["O", 0.6244, 0.3314, 0.7233], ["O", 0.0256, 0.6395, 0.7559], ["O", 0.4425, 0.1143, 0.6944], ["O", 0.0398, 0.5319, 0.8197], ["Ga", 0.4856, 0.8352, 0.6718], ["Zr", 0.9046, 0.1595, 0.9249], ["O", 0.3233, 0.1568, 0.6448], ["O", 0.8306, 0.9004, 0.7012], ["O", 0.904, 0.9937, 0.833], ["O", 0.6542, 0.8391, 0.645], ["Ga", 0.6018, 0.1313, 0.8288], ["O", 0.4858, 0.9922, 0.9613], ["O", 0.6475, 0.8308, 0.7885], ["O", 0.9139, 0.2497, 0.8754], ["O", 0.1792, 0.8269, 0.9625], ["O", 0.3814, 0.373, 0.7054], ["O", 0.1247, 0.693, 0.9066], ["O", 0.6732, 0.8258, 0.9625], ["O", 0.9168, 0.7529, 0.9111], ["Ga", 0.0136, 0.3507, 0.6745], ["O", 0.2074, 0.457, 0.8569], ["O", 0.4836, 0.4984, 0.9652], ["O", 0.3486, 0.6715, 0.6474], ["O", 0.1623, 0.8327, 0.6461], ["O", 0.6488, 0.0129, 0.6884], ["Ga", 0.4363, 0.9514, 0.7323], ["O", 0.9181, 0.9171, 0.78], ["Zr", 0.411, 0.5145, 0.878], ["Ga", 0.2648, 0.4673, 0.9412], ["Ga", 0.326, 0.1712, 0.7173], ["O", 0.3607, 0.5664, 0.8007], ["O", 0.8532, 0.2068, 0.649], ["Ga", 0.9339, 0.6046, 0.9341], ["O", 0.8806, 0.1132, 0.7525], ["O", 0.861, 0.6833, 0.8069], ["O", 0.8826, 0.4753, 0.9], ["O", 0.1855, 0.4938, 0.6974], ["O", 0.8071, 0.4047, 0.7697], ["O", 0.0873, 0.8366, 0.8505], ["O", 0.2659, 0.2225, 0.7552], ["Ga", 0.4495, 0.7576, 0.7928], ["Ga", 0.5773, 0.1633, 0.9395], ["O", 0.7379, 0.1388, 0.8008], ["Ga", 0.5612, 0.4706, 0.7227], ["Ga", 0.7498, 0.7325, 0.7794], ["O", 0.6794, 0.5805, 0.7539], ["O", 0.3669, 0.7835, 0.7579], ["O", 0.4338, 0.8897, 0.8985]]}, "structure_after_r2scan": {"lattice_angstrom": [[9.228, 5.328, 0.0], [-9.228, 5.328, 0.0], [0.0, 0.0, 44.911]], "sites_fractional": [["Si", 0.0011, 0.4985, 0.6094], ["Si", 0.1674, 0.8342, 0.6085], ["Si", 0.9993, 0.001, 0.6101], ["Si", 0.1685, 0.336, 0.6105], ["Si", 0.3363, 0.6676, 0.6101], ["Si", 0.3314, 0.1669, 0.6095], ["Si", 0.5003, 0.5007, 0.6111], ["Si", 0.6663, 0.8363, 0.6094], ["Si", 0.4974, 0.998, 0.6098], ["Si", 0.6643, 0.3311, 0.6112], ["Si", 0.8368, 0.6681, 0.6094], ["Si", 0.8362, 0.1722, 0.6122], ["C", 0.1679, 0.667, 0.5963], ["C", 0.333, 0.0002, 0.5956], ["C", 0.1655, 0.1684, 0.5962], ["C", 0.3348, 0.5009, 0.5963], ["C", 0.4996, 0.834, 0.5956], ["C", 0.5003, 0.3347, 0.5968], ["C", 0.6688, 0.6679, 0.5969], ["C", 0.8335, 0.0035, 0.5969], ["C", 0.6663, 0.1656, 0.5972], ["C", 0.8331, 0.4989, 0.5967], ["C", 0.0013, 0.8346, 0.5957], ["C", 0.0016, 0.3339, 0.5962], ["Si", 0.1671, 0.6666, 0.5541], ["Si", 0.3332, 0.9999, 0.5538], ["Si", 0.1662, 0.1672, 0.5543], ["Si", 0.3335, 0.4998, 0.5543], ["Si", 0.4998, 0.8335, 0.5539], ["Si", 0.5001, 0.3338, 0.5546], ["Si", 0.667, 0.6665, 0.5544], ["Si", 0.8333, 0.0013, 0.5546], ["Si", 0.6667, 0.1661, 0.5547], ["Si", 0.8329, 0.4994, 0.5543], ["Si", 0.0002, 0.8336, 0.5539], ["Si", 0.0001, 0.3329, 0.5543], ["C", 0.1667, 0.5, 0.5402], ["C", 0.3333, 0.8333, 0.5402], ["C", 0.1667, 1.0, 0.5402], ["C", 0.3333, 0.3333, 0.5402], ["C", 0.5, 0.6667, 0.5402], ["C", 0.5, 0.1667, 0.5402], ["C", 0.6667, 0.5, 0.5402], ["C", 0.8333, 0.8333, 0.5402], ["C", 0.6667, 1.0, 0.5402], ["C", 0.8333, 0.3333, 0.5402], ["C", 0.0, 0.6667, 0.5402], ["C", 0.0, 0.1667, 0.5402], ["Si", 0.1667, 0.5, 0.4981], ["Si", 0.3333, 0.8333, 0.4981], ["Si", 0.1667, 1.0, 0.4981], ["Si", 0.3333, 0.3333, 0.4981], ["Si", 0.5, 0.6667, 0.4981], ["Si", 0.5, 0.1667, 0.4981], ["Si", 0.6667, 0.5, 0.4981], ["Si", 0.8333, 0.8333, 0.4981], ["Si", 0.6667, 1.0, 0.4981], ["Si", 0.8333, 0.3333, 0.4981], ["Si", 0.0, 0.6667, 0.4981], ["Si", 0.0, 0.1667, 0.4981], ["C", 0.1667, 0.6667, 0.484], ["C", 0.3333, 0.0, 0.484], ["C", 0.1667, 0.1667, 0.484], ["C", 0.3333, 0.5, 0.484], ["C", 0.5, 0.8333, 0.484], ["C", 0.5, 0.3333, 0.484], ["C", 0.6667, 0.6667, 0.484], ["C", 0.8333, 0.0, 0.484], ["C", 0.6667, 0.1667, 0.484], ["C", 0.8333, 0.5, 0.484], ["C", 0.0, 0.8333, 0.484], ["C", 0.0, 0.3333, 0.484], ["Si", 0.1667, 0.6667, 0.442], ["Si", 0.3333, 0.0, 0.442], ["Si", 0.1667, 0.1667, 0.442], ["Si", 0.3333, 0.5, 0.442], ["Si", 0.5, 0.8333, 0.442], ["Si", 0.5, 0.3333, 0.442], ["Si", 0.6667, 0.6667, 0.442], ["Si", 0.8333, 0.0, 0.442], ["Si", 0.6667, 0.1667, 0.442], ["Si", 0.8333, 0.5, 0.442], ["Si", 0.0, 0.8333, 0.442], ["Si", 0.0, 0.3333, 0.442], ["C", 1.0, 0.5, 0.4281], ["C", 0.1667, 0.8333, 0.4281], ["C", 0.0, 0.0, 0.4281], ["C", 0.1667, 0.3333, 0.4281], ["C", 0.3333, 0.6667, 0.4281], ["C", 0.3333, 0.1667, 0.4281], ["C", 0.5, 0.5, 0.4281], ["C", 0.6667, 0.8333, 0.4281], ["C", 0.5, 1.0, 0.4281], ["C", 0.6667, 0.3333, 0.4281], ["C", 0.8333, 0.6667, 0.4281], ["C", 0.8333, 0.1667, 0.4281], ["Si", 1.0, 0.5, 0.3859], ["Si", 0.1667, 0.8333, 0.3859], ["Si", 0.0, 0.0, 0.3859], ["Si", 0.1667, 0.3333, 0.3859], ["Si", 0.3333, 0.6667, 0.3859], ["Si", 0.3333, 0.1667, 0.3859], ["Si", 0.5, 0.5, 0.3859], ["Si", 0.6667, 0.8333, 0.3859], ["Si", 0.5, 1.0, 0.3859], ["Si", 0.6667, 0.3333, 0.3859], ["Si", 0.8333, 0.6667, 0.3859], ["Si", 0.8333, 0.1667, 0.3859], ["C", 0.1667, 0.6667, 0.3719], ["C", 0.3333, 0.0, 0.3719], ["C", 0.1667, 0.1667, 0.3719], ["C", 0.3333, 0.5, 0.3719], ["C", 0.5, 0.8333, 0.3719], ["C", 0.5, 0.3333, 0.3719], ["C", 0.6667, 0.6667, 0.3719], ["C", 0.8333, 0.0, 0.3719], ["C", 0.6667, 0.1667, 0.3719], ["C", 0.8333, 0.5, 0.3719], ["C", 0.0, 0.8333, 0.3719], ["C", 0.0, 0.3333, 0.3719], ["H", 0.1667, 0.6667, 0.3481], ["H", 0.3333, 0.0, 0.3481], ["H", 0.1667, 0.1667, 0.3481], ["H", 0.3333, 0.5, 0.3481], ["H", 0.5, 0.8333, 0.3481], ["H", 0.5, 0.3333, 0.3481], ["H", 0.6667, 0.6667, 0.3481], ["H", 0.8333, 0.0, 0.3481], ["H", 0.6667, 0.1667, 0.3481], ["H", 0.8333, 0.5, 0.3481], ["H", 0.0, 0.8333, 0.3481], ["H", 0.0, 0.3333, 0.3481], ["Si", 0.9976, 0.4999, 0.999], ["Si", 0.1671, 0.834, 0.9988], ["Si", 0.0014, 0.002, 0.9993], ["Si", 0.1649, 0.3298, 0.0023], ["Si", 0.3314, 0.6635, 0.0002], ["Si", 0.3359, 0.1676, 0.0017], ["Si", 0.4971, 0.4983, 0.0015], ["Si", 0.6702, 0.8312, 0.9979], ["Si", 0.4966, 0.9966, 0.9998], ["Si", 0.6647, 0.3329, 0.0008], ["Si", 0.8301, 0.6622, 0.9988], ["Si", 0.8296, 0.1653, 0.0011], ["C", 0.1657, 0.6663, 0.0133], ["C", 0.3328, 0.9985, 0.0142], ["C", 0.1666, 0.1637, 0.015], ["C", 0.3319, 0.4995, 0.0149], ["C", 0.5014, 0.8317, 0.0124], ["C", 0.5009, 0.3346, 0.015], ["C", 0.6659, 0.6653, 0.0135], ["C", 0.8335, 0.9991, 0.0134], ["C", 0.6624, 0.1648, 0.014], ["C", 0.8318, 0.4985, 0.0138], ["C", 0.9981, 0.8319, 0.0122], ["C", 0.9975, 0.3329, 0.0139], ["Si", 0.1664, 0.6666, 0.0556], ["Si", 0.3331, 0.9993, 0.0561], ["Si", 0.1663, 0.1654, 0.0564], ["Si", 0.3332, 0.5003, 0.0565], ["Si", 0.5006, 0.833, 0.0554], ["Si", 0.5005, 0.3337, 0.0566], ["Si", 0.6668, 0.6667, 0.0557], ["Si", 0.8334, 0.9993, 0.0557], ["Si", 0.6654, 0.1662, 0.0561], ["Si", 0.833, 0.4999, 0.0559], ["Si", 0.9996, 0.833, 0.0552], ["Si", 0.9994, 0.3335, 0.056], ["C", 0.1667, 0.5, 0.07], ["C", 0.3333, 0.8333, 0.07], ["C", 0.1667, 1.0, 0.07], ["C", 0.3333, 0.3333, 0.07], ["C", 0.5, 0.6667, 0.07], ["C", 0.5, 0.1667, 0.07], ["C", 0.6667, 0.5, 0.07], ["C", 0.8333, 0.8333, 0.07], ["C", 0.6667, 1.0, 0.07], ["C", 0.8333, 0.3333, 0.07], ["C", 0.0, 0.6667, 0.07], ["C", 0.0, 0.1667, 0.07], ["Si", 0.1667, 0.5, 0.1121], ["Si", 0.3333, 0.8333, 0.1121], ["Si", 0.1667, 1.0, 0.1121], ["Si", 0.3333, 0.3333, 0.1121], ["Si", 0.5, 0.6667, 0.1121], ["Si", 0.5, 0.1667, 0.1121], ["Si", 0.6667, 0.5, 0.1121], ["Si", 0.8333, 0.8333, 0.1121], ["Si", 0.6667, 1.0, 0.1121], ["Si", 0.8333, 0.3333, 0.1121], ["Si", 0.0, 0.6667, 0.1121], ["Si", 0.0, 0.1667, 0.1121], ["C", 0.1667, 0.6667, 0.1262], ["C", 0.3333, 0.0, 0.1262], ["C", 0.1667, 0.1667, 0.1262], ["C", 0.3333, 0.5, 0.1262], ["C", 0.5, 0.8333, 0.1262], ["C", 0.5, 0.3333, 0.1262], ["C", 0.6667, 0.6667, 0.1262], ["C", 0.8333, 0.0, 0.1262], ["C", 0.6667, 0.1667, 0.1262], ["C", 0.8333, 0.5, 0.1262], ["C", 0.0, 0.8333, 0.1262], ["C", 0.0, 0.3333, 0.1262], ["Si", 0.1667, 0.6667, 0.1682], ["Si", 0.3333, 0.0, 0.1682], ["Si", 0.1667, 0.1667, 0.1682], ["Si", 0.3333, 0.5, 0.1682], ["Si", 0.5, 0.8333, 0.1682], ["Si", 0.5, 0.3333, 0.1682], ["Si", 0.6667, 0.6667, 0.1682], ["Si", 0.8333, 0.0, 0.1682], ["Si", 0.6667, 0.1667, 0.1682], ["Si", 0.8333, 0.5, 0.1682], ["Si", 0.0, 0.8333, 0.1682], ["Si", 0.0, 0.3333, 0.1682], ["C", 1.0, 0.5, 0.1821], ["C", 0.1667, 0.8333, 0.1821], ["C", 0.0, 0.0, 0.1821], ["C", 0.1667, 0.3333, 0.1821], ["C", 0.3333, 0.6667, 0.1821], ["C", 0.3333, 0.1667, 0.1821], ["C", 0.5, 0.5, 0.1821], ["C", 0.6667, 0.8333, 0.1821], ["C", 0.5, 1.0, 0.1821], ["C", 0.6667, 0.3333, 0.1821], ["C", 0.8333, 0.6667, 0.1821], ["C", 0.8333, 0.1667, 0.1821], ["Si", 1.0, 0.5, 0.2243], ["Si", 0.1667, 0.8333, 0.2243], ["Si", 0.0, 0.0, 0.2243], ["Si", 0.1667, 0.3333, 0.2243], ["Si", 0.3333, 0.6667, 0.2243], ["Si", 0.3333, 0.1667, 0.2243], ["Si", 0.5, 0.5, 0.2243], ["Si", 0.6667, 0.8333, 0.2243], ["Si", 0.5, 1.0, 0.2243], ["Si", 0.6667, 0.3333, 0.2243], ["Si", 0.8333, 0.6667, 0.2243], ["Si", 0.8333, 0.1667, 0.2243], ["C", 0.1667, 0.6667, 0.2383], ["C", 0.3333, 0.0, 0.2383], ["C", 0.1667, 0.1667, 0.2383], ["C", 0.3333, 0.5, 0.2383], ["C", 0.5, 0.8333, 0.2383], ["C", 0.5, 0.3333, 0.2383], ["C", 0.6667, 0.6667, 0.2383], ["C", 0.8333, 0.0, 0.2383], ["C", 0.6667, 0.1667, 0.2383], ["C", 0.8333, 0.5, 0.2383], ["C", 0.0, 0.8333, 0.2383], ["C", 0.0, 0.3333, 0.2383], ["H", 0.1667, 0.6667, 0.2621], ["H", 0.3333, 0.0, 0.2621], ["H", 0.1667, 0.1667, 0.2621], ["H", 0.3333, 0.5, 0.2621], ["H", 0.5, 0.8333, 0.2621], ["H", 0.5, 0.3333, 0.2621], ["H", 0.6667, 0.6667, 0.2621], ["H", 0.8333, 0.0, 0.2621], ["H", 0.6667, 0.1667, 0.2621], ["H", 0.8333, 0.5, 0.2621], ["H", 0.0, 0.8333, 0.2621], ["H", 0.0, 0.3333, 0.2621], ["O", 0.333, 0.3076, 0.9195], ["O", 0.5072, 0.6654, 0.6928], ["O", 0.1708, 0.0149, 0.6968], ["Zr", 0.1671, 0.4094, 0.8121], ["Ga", 0.088, 0.7943, 0.8902], ["Zr", 0.094, 0.4399, 0.8901], ["O", 0.353, 0.8042, 0.7023], ["O", 0.2039, 0.9393, 0.8049], ["Ga", 0.691, 0.1816, 0.7722], ["O", 0.0073, 0.5025, 0.6463], ["O", 0.3015, 0.5337, 0.9089], ["O", 0.5969, 0.5273, 0.9121], ["Ga", 0.8739, 0.0256, 0.7933], ["Ga", 0.0032, 0.8543, 0.8164], ["O", 0.6705, 0.2549, 0.8539], ["O", 0.331, 0.6555, 0.963], ["O", 0.4779, 0.9837, 0.6468], ["Ga", 0.8526, 0.0151, 0.865], ["O", 0.4223, 0.3044, 0.8589], ["O", 0.3522, 0.178, 0.9656], ["O", 0.5337, 0.2143, 0.9138], ["O", 0.0586, 0.0803, 0.905], ["O", 0.5005, 0.5127, 0.6478], ["O", 0.0321, 0.307, 0.922], ["Ga", 0.9384, 0.5342, 0.7929], ["O", 0.0279, 0.6395, 0.7027], ["O", 0.9918, 0.5042, 0.963], ["Ga", 0.5142, 0.3539, 0.9377], ["Ga", 0.7891, 0.029, 0.7183], ["Ga", 0.0154, 0.0273, 0.6842], ["O", 0.6609, 0.3219, 0.6474], ["O", 0.9881, 0.9877, 0.6457], ["O", 0.0095, 0.1838, 0.7011], ["Zr", 0.3222, 0.8068, 0.9331], ["O", 0.1706, 0.3222, 0.9667], ["O", 0.8073, 0.1562, 0.9651], ["Ga", 0.342, 0.5088, 0.6708], ["Ga", 0.2996, 0.0026, 0.6666], ["Ga", 0.3379, 0.0808, 0.7811], ["O", 0.1575, 0.441, 0.7564], ["O", 0.6531, 0.3243, 0.9632], ["O", 0.0101, 0.0181, 0.962], ["Ga", 0.5057, 0.8068, 0.864], ["Zr", 0.8431, 0.491, 0.7276], ["Ga", 0.7861, 0.2544, 0.8828], ["O", 0.7919, 0.9043, 0.9018], ["O", 0.3924, 0.7847, 0.8275], ["O", 0.667, 0.9756, 0.8536], ["O", 0.8184, 0.6468, 0.9621], ["O", 0.7273, 0.1186, 0.9126], ["O", 0.7259, 0.5629, 0.6993], ["O", 0.8658, 0.3405, 0.7004], ["O", 0.0716, 0.21, 0.7932], ["Zr", 0.6586, 0.2039, 0.6818], ["Zr", 0.1997, 0.0828, 0.9318], ["O", 0.429, 0.021, 0.8529], ["O", 0.2451, 0.9489, 0.9083], ["Ga", 0.2792, 0.871, 0.8335], ["O", 0.5225, 0.1298, 0.7954], ["O", 0.3408, 0.0026, 0.7453], ["O", 0.5373, 0.6567, 0.863], ["O", 0.8506, 0.6732, 0.6468], ["Zr", 0.1192, 0.2457, 0.7477], ["Zr", 0.7384, 0.7238, 0.9274], ["O", 0.1731, 0.3527, 0.6475], ["Ga", 0.489, 0.1936, 0.8729], ["Zr", 0.1947, 0.6195, 0.7299], ["Zr", 0.6976, 0.7051, 0.676], ["Ga", 0.0088, 0.6597, 0.6639], ["O", 0.6391, 0.0438, 0.7432], ["O", 0.6314, 0.3116, 0.722], ["O", 0.0292, 0.6121, 0.756], ["O", 0.4448, 0.104, 0.6937], ["O", 0.0524, 0.5056, 0.8182], ["Ga", 0.4926, 0.8334, 0.6715], ["Zr", 0.9046, 0.0992, 0.9296], ["O", 0.3217, 0.1556, 0.645], ["O", 0.8317, 0.8878, 0.7007], ["O", 0.9261, 0.9659, 0.8335], ["O", 0.6535, 0.8309, 0.6457], ["Ga", 0.6118, 0.0882, 0.8301], ["O", 0.4921, 0.9914, 0.9621], ["O", 0.6524, 0.796, 0.7892], ["O", 0.9298, 0.2205, 0.8681], ["O", 0.1804, 0.8448, 0.9625], ["O", 0.373, 0.344, 0.7123], ["O", 0.1325, 0.658, 0.9091], ["O", 0.6885, 0.8258, 0.9614], ["O", 0.9181, 0.7163, 0.9109], ["Ga", 0.0125, 0.3376, 0.674], ["O", 0.2179, 0.4197, 0.8568], ["O", 0.4845, 0.489, 0.9645], ["O", 0.3492, 0.671, 0.6468], ["O", 0.1648, 0.8289, 0.6465], ["O", 0.6534, 0.0059, 0.6894], ["Ga", 0.448, 0.9211, 0.7347], ["O", 0.9292, 0.8891, 0.7801], ["Zr", 0.4134, 0.4624, 0.8785], ["Ga", 0.3105, 0.4599, 0.9446], ["Ga", 0.3315, 0.1456, 0.7203], ["O", 0.3659, 0.5257, 0.8003], ["O", 0.8487, 0.2, 0.6485], ["Ga", 0.9392, 0.5695, 0.9311], ["O", 0.9012, 0.0955, 0.7518], ["O", 0.8693, 0.6531, 0.8069], ["O", 0.8913, 0.4379, 0.8988], ["O", 0.1859, 0.4851, 0.6956], ["O", 0.8116, 0.3751, 0.7691], ["O", 0.0953, 0.7964, 0.8505], ["O", 0.2715, 0.1865, 0.7593], ["Ga", 0.4561, 0.7177, 0.7928], ["Ga", 0.6373, 0.1581, 0.9425], ["O", 0.7607, 0.1142, 0.8029], ["Ga", 0.561, 0.4453, 0.7241], ["Ga", 0.7581, 0.7063, 0.7803], ["O", 0.6891, 0.5532, 0.7547], ["O", 0.3708, 0.751, 0.7592], ["O", 0.4404, 0.8348, 0.8996]]}, "definitions": "The barrier for holes is the channel's valence edge less the insulator's, and that for electrons is the insulator's conduction edge less the channel's. By our own rule, the glass's valence edge passes over one filled level for every 20 anions, which in oxides usually puts it 0.2 to 0.7 eV under the highest, and with nitrogen can put it further. Its conduction edge passes over up to as many empty levels that are spread over fewer than ten atoms.", "run_times": ["r²SCAN and HSE06 on the channel's crystal (8 atoms): 8 s on 16 vCPUs (Intel Xeon).", "melt, quench and vibrations of the glass with PET-MAD, 6 runs (114 atoms): 2,698 to 2,878 s each on 4 vCPUs (AMD EPYC).", "r²SCAN relaxation of the glass in the DFT code, 6 runs (114 atoms): 90 to 799 s each on 16 vCPUs (AMD EPYC, Intel Xeon).", "levels of the glass in the DFT code, once with HSE06 and twice with dielectric-dependent PBE0, 6 runs (114 atoms): 331 to 737 s each on 16 vCPUs (AMD EPYC, Intel Xeon).", "melt and quench of the insulator on the channel with PET-MAD, 10 runs (286 atoms): 660 to 1,537 s each on 16 vCPUs (AMD EPYC, Intel Xeon).", "r²SCAN relaxation of the stack in the DFT code, 10 runs (382 atoms): 188 to 759 s each on 16 vCPUs (AMD EPYC, Intel Xeon)."]}